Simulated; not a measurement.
{"formula": "Ba4SbS2", "space_group": "Cmcm", "property": "orbital make-up of the electronic states", "method": {"name": "r²SCAN+rVV10, with Löwdin's projections of the states", "program": "our DFT code", "known_error": "In our tests on 61 crystals, our DFT code and VASP agreed within 0.05 eV on a centre and 1 point on a share nine times in ten, but another choice of orbitals often changes a share by 10 to 60% of itself, and typically moves a centre by 0.1 eV, or by 0.3 for an early metal's d and 0.7 for a metal's p."}, "notes": ["Our DFT code projects the states on free atoms' orbitals, made orthogonal by Löwdin's method, and our own script averages over energy, so counts and shares are approximate.", "A shell's centre is the mean energy of the middle 80% of its filled states, over all its element's atoms, and its marks are the means around their 10% and 90% points. Its count includes its share of the bonds, so a formally empty shell has one too.", "Energies are from the Fermi level, and states are counted down to −17 eV. A shell may have gaps between its marks, so its centre is a mean and needn't be a level. Weight in a distant band can pull a mark far out, and the centre too.", "Densities of states are of both spins, and are converged to about 5%, except beside narrow peaks and in dips. Those at the Fermi level are averaged over about 0.1 eV, so beside a steep edge they take in its tail.", "The rest of the states lies in shells that aren't named, such as most elements' outer s, or in no orbital, as between the atoms. Most metals' empty p shells aren't projected on, so their neighbours' counts and shares take in part of that weight.", "The empty d shell of Ba is projected on for the shares, and not for the counts.", "The d shell of Ba is wide enough to take in part of the neighbours' states, so its weight at the Fermi level can be too high.", "These states are calculated without spin–orbit coupling, which would split Ba 5p and Sb 5p.", "The remaining notes are on the crystal's structure and ground state.", "r²SCAN+rVV10 can give a metal moments that are too large, or that the real one lacks, and can choose the wrong order."], "caution": "Some of these results are doubtful; see the notes after them.", "structure": {"cell": {"a": 4.71, "b": 14.916, "c": 15.276}, "sites": [["Ba", "4a", 0, 0, 0], ["Ba", "4c", 0, 0.4435, 0.25], ["Ba", "8f", 0, 0.2686, 0.6209], ["Sb", "4c", 0, 0.1143, 0.25], ["S", "8f", 0, 0.3671, 0.0563]], "relaxed_in": "r²SCAN+rVV10", "starting_structure": "a calculated one from the Alexandria database"}, "values": {"filled_shells": {"Ba 5p": {"electrons_per_atom": 6.0, "centre_eV": -14.3, "lower_mark_eV": -14.9, "upper_mark_eV": -13.6}, "Sb 5s": {"electrons_per_atom": 1.8, "centre_eV": -8.58, "lower_mark_eV": -8.8, "upper_mark_eV": -8.5}, "Sb 5p": {"electrons_per_atom": 4.9, "centre_eV": -1.79, "lower_mark_eV": -2.3, "upper_mark_eV": -1.3}, "S 3p": {"electrons_per_atom": 5.5, "centre_eV": -3.6, "lower_mark_eV": -4.1, "upper_mark_eV": -3.2}}, "states_at_the_fermi_level_per_eV_per_atom": 0.093, "mean_states_per_eV_per_atom_in_ranges_from_the_fermi_level": {"−1.5 to 0 eV": 0.17, "−0.3 to 0 eV": 0.39, "0 to 0.3 eV": 0.1, "0 to 1.5 eV": 0.58}, "shares_at_the_fermi_level_percent": {"Ba 5d": 71, "Sb 5p": 4, "S 3p": 4, "the rest": 21}, "states_at_the_fermi_level_per_eV_per_atom_of_its_element": {"Ba 5d": 0.12, "Sb 5s": 0.003, "Sb 5p": 0.025, "S 3p": 0.011}}, "ground_state": {"method": "r²SCAN+rVV10", "program": "our DFT code", "energy_above_hull_meV_per_atom": 53, "magnetic_order": "ferromagnetic", "kind_of_order_is_decided_in_this_method": false}, "notes_on_the_results": {"notes": ["Averaged over about 0.1 eV, the curve that gives the ranges' means has 0.186 at its own Fermi level, so the figures at the Fermi level depend much on how the states are smeared and sampled.", "Within 1.5 eV of the Fermi level the density of states, per eV and atom and averaged over about 0.1 eV, is highest (0.89) at +1.40 eV. Unaveraged, it is under 0.002, as in a gap or a very light band, from about −0.95 to −0.55 eV.", "The remaining notes are on the crystal's structure and ground state.", "The magnetic order is undecided, since a rougher run with opposed spins, which are slight within the atomic spheres, ended near or below parallel spins and wasn't followed up.", "The ground state's bands, in r²SCAN+rVV10, touch or overlap only slightly, and that functional can close a real gap."]}, "run_times": {"this_property": ["Our DFT code, r²SCAN+rVV10 single point with density of states, 2 runs (14 atoms, 192 k-points, 1,125-point k-mesh for the density of states, spin-polarised): 2.7 to 4.0 min each on 16 vCPUs (AMD EPYC).", "Of these, the runs added for the analysis of the shells (methods run: r²SCAN+rVV10) used 43 vCPU-minutes.", "Of these, the runs added for the analysis of the Fermi level (methods run: r²SCAN+rVV10) used 65 vCPU-minutes.", "A calculation may also rest on runs that weren't added for it."]}}